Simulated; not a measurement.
{"formula": "CrNi14Ir", "space_group": "Amm2", "property": "Mössbauer parameters", "of": {"nucleus": "193Ir"}, "method": {"name": "r²SCAN", "program": "dft", "known_error": "These runs use the DFT code's usual PAW data, as the ground state did."}, "notes": ["The hyperfine field rests on the calculated magnetic order, leaves out its orbital and dipolar parts, which can be as large, and isn't given as a value. It has hardly been tested at this nucleus, and may be several times off.", "Spin–orbit coupling is left out, which can move the gradients at and beside Ir. In our tests it moved some heavy elements' by next to nothing, and Bi's in Bi₂Se₃ by over half.", "The gradients are those of the magnetic state, whose order, uneven filling of the orbitals or slight distortion can give a site a gradient or an asymmetry that the structure's symmetry forbids.", "The remaining notes are on the crystal's structure and ground state.", "r²SCAN puts the magnetic metals Cr, Fe and Co too low in energy beside many of their compounds, so one that has been made can seem unstable, most of all where that element is among its competing phases.", "r²SCAN can give a metal moments that are too large, or that the real one lacks, and can choose the wrong order."], "caution": "The crystal's structure or ground state is in some doubt; see the notes after the results.", "values": {"sites": {"Ir": {"isomer_shift_mm_per_s": 1.51, "quadrupole_splitting_mm_per_s": 1.68, "Vzz_1e21_V_per_m2": 10.8, "asymmetry": 0.18, "Vzz_axis": "along b (towards a neighbouring Cr)", "contact_hyperfine_field_T": null}}}, "structure": {"cell": {"a": 8.169, "b": 4.963, "c": 8.666}, "sites": [["Cr", "2a", 0, 0, 0], ["Ni", "2b", 0.5, 0, 0.1651], ["Ni", "2b", 0.5, 0, 0.6648], ["Ni", "4c", 0.254, 0, 0.8311], ["Ni", "4c", 0.253, 0, 0.3296], ["Ni", "4d", 0, 0.251, 0.248], ["Ni", "4e", 0.5, 0.2514, 0.9141], ["Ni", "8f", 0.2555, 0.2479, 0.0813], ["Ir", "2a", 0, 0, 0.4974]], "relaxed_in": "r²SCAN", "starting_structure": "a calculated one from the Alexandria database"}, "ground_state": {"method": "r²SCAN", "program": "dft", "energy_above_hull_meV_per_atom": 57, "magnetic_order": "ferromagnetic", "kind_of_order_is_decided_in_this_method": false}, "notes_on_the_results": {"notes": ["The parameters are for atoms at rest. Velocities are for the γ ray of 73 keV. The splitting has the sign of eQVzz, for the ground level's tabulated quadrupole moment Q of +751 mb (Stone, IAEA, INDC(NDS)-0833, 2021).", "At Ir the calculation gives a contact hyperfine field of −53.4 T, counted as positive along the crystal's net spin moment.", "By Löwdin's projections in the DFT code, Ir's d orbitals hold 8.07 electrons, and dxy + dx²−y² − (dxz + dyz)/2 − dz² is +0.06, with z along the axis of Vzz. These counts move charge from anions to cations, so they compare only between sites with like neighbours, and to about 0.03 electron. A positive imbalance makes Vzz more positive, but uneven p orbitals, which aren't counted, often outweigh it.", "The isomer shift is against Ir metal, from the density at the nucleus by a straight line that is fitted to the measured shifts of 7 sites. So few sites make the known error itself unsure, and five of them are complex ions, which we calculated in salts of our own choice.", "The remaining notes are on the crystal's structure and ground state.", "The magnetic order is undecided, since the lowest states are too close to rank with confidence."]}, "run_times": {"this_property": ["r²SCAN single point with electric field gradients (16 atoms, 1,024 k-points, spin-polarised): 7.7 min on 16 vCPUs (Intel Xeon).", "r²SCAN single point with electric field gradients on a coarser k-mesh as a check (16 atoms, 480 k-points, spin-polarised): 3.3 min on 16 vCPUs (Intel Xeon).", "r²SCAN single point (16 atoms, 1,296 k-points, spin-polarised): 8.4 min on 16 vCPUs (Intel Xeon).", "Together these used 5.2 vCPU-hours."]}}